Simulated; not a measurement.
{"formula": "Cu2HgGeSeS3", "space_group": "Cm", "property": "point defect", "of": {"defect": "Sm on Hg's site"}, "method": {"name": "HSE06 supercell at one k-point, with the atoms held where r²SCAN left them after a search in PBEsol, and corrected for its size, with the 4f electrons of Sm held in the core, as many as Sm³⁺ has", "program": "VASP 6.6.1, with our DFT code for the band gap and the permittivities, and pydefect 0.10.1 for the correction", "known_error": "This sort of defect wasn't checked systematically, but donors' levels deeper than 0.1 eV were 0.3 eV from measured ones on average, and anion vacancies' 0.5 eV; any level at which the 4f shell of Sm gains or loses an electron is missing, and so is any charge that needs one."}, "notes": ["Charges from +1 to −1 were calculated, in a supercell of 48 atoms whose images lie 10.3 Å apart. There, at one mean-value k-point, away from Γ, VASP relaxed nine defect structures with PBEsol, and then, with r²SCAN, the best at each charge that the defect held. A relaxation stops, often at its first step in the second functional, once it is predicted to gain under 4 meV more in the first or 8 meV in the second, and that gain is counted. One that runs out of steps may have up to 50 meV left. The size correction (after Kumagai and Oba) uses a static permittivity of 12.9 to 16.3 by axis, from our DFT code's perturbation theory with r²SCAN. That functional gives this crystal a direct gap of only 0.24 eV, so the permittivity is a rough one, from a coarse k-mesh that avoids the points of high symmetry.", "The 4f electrons of Sm are held in the core, so any band edge, level or trapping that they would bring is left out.", "A shallow level's depth isn't the hybrid's own, since the model takes its mass and permittivity from the study in r²SCAN.", "The remaining notes are on the crystal's structure and ground state.", "r²SCAN puts Cu's and Ag's filled d levels too high, so such a compound's gap is typically 0.6 to 1.1 eV too narrow, and can close."], "caution": "Some of these results are doubtful; see the notes after them.", "values": {"host_band_gap_eV": 0.94, "stable_charges": [1, 0], "transition_levels": [{"charges": "+1/0", "above_valence_band_eV": 0.94, "below_conduction_band_eV": 0.0, "kind": "shallow donor"}]}, "structure": {"cell": {"a": 7.894, "b": 7.877, "c": 6.596, "beta": 126.21}, "sites": [["Cu", "4b", 0, 0.2351, 0], ["Hg", "2a", 0.4911, 0, 0.4839], ["Ge", "2a", 0.9815, 0, 0.4806], ["Se", "2a", 0.3548, 0, 0.7649], ["S", "2a", 0.8938, 0, 0.7505], ["S", "4b", 0.3546, 0.2751, 0.2156]], "relaxed_in": "r²SCAN", "starting_structure": "a calculated one from the Open Quantum Materials Database"}, "ground_state": {"method": "r²SCAN", "program": "our DFT code", "energy_above_hull_meV_per_atom": 24, "magnetic_order": "none"}, "notes_on_the_results": {"notes": ["VASP then ran HSE06 on two of the defect's structures and on the perfect cell, with the atoms held. Those are the states that were stable in r²SCAN or might become so, and the hybrid hasn't tested any other charge. The valence-band top is the perfect cell's highest level, moved by r²SCAN's step from its k-point to the true top, and the gap of 0.9 eV is HSE06's by our DFT code. These values leave out spin–orbit coupling, which hardly changes the ground state's gap.", "As the Fermi level rises through the gap, the defect's charge goes from +1 to 0. (+1/0) is shallow: no deeper state of its electron was found, and a hydrogen-like model with a calculated band mass of 0.11 free-electron masses binds it by under 0.01 eV. No negative state was found to be stable in the gap.", "Counting from the valence-band top, the study from r²SCAN's energies, in the same gap, has (+1/0) shallow, under 0.01 eV from the conduction-band bottom by a hydrogen-like model.", "At a charge of +1, it has 3 S at 2.67 to 2.73 Å and 1 Se at 2.90 Å, where Hg had 3 S at 2.57 to 2.60 Å and 1 Se at 2.64 Å, and lies 0.7 Å off the site.", "In HSE06 some of the charge is in a band at a charge of 0, so that state is left out.", "These further numbers aren't settled. A state at a charge of 0 isn't counted, since some of the charge is in a band. If it is counted, then by HSE06's own states, at +1 and 0, (+1/0) lies 0.78 eV inside the conduction band. The energy of so spread an electron depends on the cell. At its one k-point, the perfect crystal's lowest empty level lies 1.01 eV above the conduction-band bottom, and the electron gains up to 0.13 eV by exchange with itself.", "With so narrow a gap in r²SCAN the bands are far from parabolic, so the band mass is rough, and so is a shallow level's depth. Only the nearest neighbours are listed, so longer bonds may be left out."]}, "run_times": {"this_property": ["Our DFT code, r²SCAN single point (8 atoms, 60 k-points): 10 s on 4 vCPUs (AMD EPYC).", "Our DFT code, HSE06 single point with band energies, 2 runs (8 atoms, 100 k-points): 84 s (bands at 3 k-points) and 1.8 min (bands at 5 k-points) on 16 vCPUs (AMD EPYC).", "Our DFT code, HSE06 single point (8 atoms, 100 k-points): 56 s on 16 vCPUs (AMD EPYC).", "Our DFT code, r²SCAN single point with band energies (8 atoms, 128 k-points, bands at 4 k-points): 15 s on 4 vCPUs (AMD EPYC).", "Our DFT code, r²SCAN DFPT permittivity and Born charges with their ground state (8 atoms, 60 k-points): 2.8 min on 16 vCPUs (AMD EPYC).", "Our DFT code, r²SCAN DFPT Γ-point phonons with their ground state (8 atoms, 60 k-points): 13 min on 16 vCPUs (AMD EPYC).", "pydefect, finite-size charge corrections, 9 runs: 2 to 3 s each on 4 vCPUs, summing to 19 s.", "Its runs, timed or not, include those on the perfect crystal, and the semilocal search for the defect's structures."]}}